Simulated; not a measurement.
{"series": "ZrO2 with n Ti on cation sites, in a cell of 32 formula units, stress-free", "what_changes": "the number n", "about": "These values are gathered from the members' own records, and the series may have further members that aren't given here. A pair of members is compared in the methods that have both. The methods disagree on it if two put it in opposite orders, each by more than any stated margin, and it's otherwise too close to tell if one is within that margin. Signs are counted likewise. A percentage is null where the mean size is within the margin. Agreement between methods doesn't show that they're right.", "quantities": [{"quantity": "the monoclinic (P2₁/c) phase's energy over the polar phase's, in meV per formula unit"}, {"quantity": "the tetragonal (P4₂/nmc) phase's energy over the polar phase's, in meV per formula unit"}, {"quantity": "the polar phase's gap, in eV", "methods_and_checks": ["DFT, from structures that the learned potential PET-MAD proposed. Each semilocal functional has its own relaxations, and any other method is a single point on those of r²SCAN+rVV10. The gap counts a defect's level. The nearest checks against measurements follow. The HSE06 gap, against a film of Hf0.5Zr0.5O2: 6% too high on 1 value (mark 10%). This met our marks."], "agreement": {"margin": 0.03, "all methods": {"on_each_pair's_order": {"agree": 13, "disagree": 6, "too_close_to_tell": 2}}, "r²SCAN against r²SCAN+rVV10": {"on_each_pair's_order": {"agree": 14, "disagree": 2, "too_close_to_tell": 5}, "mean_difference": 0.05, "mean_absolute_difference_as_percent_of_the_mean_size": 1.4}, "PBEsol against r²SCAN+rVV10": {"on_each_pair's_order": {"agree": 16, "disagree": 1, "too_close_to_tell": 4}, "mean_difference": -0.443, "mean_absolute_difference_as_percent_of_the_mean_size": 12.6}, "LDA against r²SCAN+rVV10": {"on_each_pair's_order": {"agree": 16, "disagree": 0, "too_close_to_tell": 5}, "mean_difference": -0.446, "mean_absolute_difference_as_percent_of_the_mean_size": 12.7}, "HSE06 against r²SCAN+rVV10": {"on_each_pair's_order": {"agree": 17, "disagree": 0, "too_close_to_tell": 4}, "mean_difference": 1.24, "mean_absolute_difference_as_percent_of_the_mean_size": 35.3}}}, {"quantity": "the barrier to uniform reversal by the tetragonal structure, in meV per formula unit"}, {"quantity": "the barrier to uniform reversal across the cation planes, in meV per formula unit"}, {"quantity": "the barrier on the lowest free path found, in meV per formula unit"}, {"quantity": "the polarisation that reverses by the tetragonal structure, in μC/cm²", "methods_and_checks": ["DFT, from structures that the learned potential PET-MAD proposed. Each semilocal functional has its own relaxations, and any other method is a single point on those of r²SCAN+rVV10. The nearest checks against measurements follow, for r²SCAN+rVV10. The polarisation by the tetragonal route, against spontaneous ones inferred from Y-doped HfO2 films: 12% off on 3 values (mark 20%). This met our marks. That polarisation, against √3 times the remanent one of (111) HfO2 films with Ce, Y or Zr: 2.1 times as large on 5 values (mark 20%); the changes are 46% off; 2 of 2 go the right way. This missed our marks. A remanent value counts only the part of a film that is polar and switches."], "agreement": {"margin": 0.3, "all methods": {"on_each_pair's_order": {"agree": 3, "disagree": 8, "too_close_to_tell": 4}}, "r²SCAN against r²SCAN+rVV10": {"on_each_pair's_order": {"agree": 15, "disagree": 0}, "mean_difference": -4.03, "mean_absolute_difference_as_percent_of_the_mean_size": 7.8}, "PBEsol against r²SCAN+rVV10": {"on_each_pair's_order": {"agree": 11, "disagree": 1, "too_close_to_tell": 3}, "mean_difference": 1.57, "mean_absolute_difference_as_percent_of_the_mean_size": 3.0}, "LDA against r²SCAN+rVV10": {"on_each_pair's_order": {"agree": 3, "disagree": 8, "too_close_to_tell": 4}, "mean_difference": 5.13, "mean_absolute_difference_as_percent_of_the_mean_size": 9.9}}}, {"quantity": "the polarisation that reverses across the cation planes, in μC/cm²", "methods_and_checks": ["DFT, from structures that the learned potential PET-MAD proposed. Each semilocal functional has its own relaxations, and any other method is a single point on those of r²SCAN+rVV10. The nearest checks against measurements follow, for r²SCAN+rVV10. The polarisation by the tetragonal route, against spontaneous ones inferred from Y-doped HfO2 films: 12% off on 3 values (mark 20%). This met our marks. That polarisation, against √3 times the remanent one of (111) HfO2 films with Ce, Y or Zr: 2.1 times as large on 5 values (mark 20%); the changes are 46% off; 2 of 2 go the right way. This missed our marks. A remanent value counts only the part of a film that is polar and switches."], "agreement": {"margin": 0.3, "all methods": {"on_each_pair's_order": {"agree": 15, "disagree": 2, "too_close_to_tell": 4}}, "r²SCAN against r²SCAN+rVV10": {"on_each_pair's_order": {"agree": 20, "disagree": 1}, "mean_difference": 5.07, "mean_absolute_difference_as_percent_of_the_mean_size": 7.1}, "PBEsol against r²SCAN+rVV10": {"on_each_pair's_order": {"agree": 19, "disagree": 1, "too_close_to_tell": 1}, "mean_difference": -1.99, "mean_absolute_difference_as_percent_of_the_mean_size": 2.8}, "LDA against r²SCAN+rVV10": {"on_each_pair's_order": {"agree": 16, "disagree": 1, "too_close_to_tell": 4}, "mean_difference": -3.93, "mean_absolute_difference_as_percent_of_the_mean_size": 5.5}}}]}